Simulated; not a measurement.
{"formula": "TiO2", "space_group": "P2_1/c", "property": "point defect", "of": {"defect": "Si on Ti's site"}, "method": {"name": "HSE06 supercell at one k-point, with the atoms held where r²SCAN left them after a search in PBEsol, and corrected for its size", "program": "VASP 6.6.1, with our DFT code for the band gap and the permittivities, and pydefect 0.10.1 for the correction"}, "notes": ["Charges from +2 to −2 were calculated, in a supercell of 96 atoms whose images lie 10.1 Å apart. There, at one mean-value k-point, away from Γ, VASP relaxed 16 defect structures with PBEsol, and then, with r²SCAN, the best at each charge that the defect held. A relaxation stops, often at its first step in the second functional, once it is predicted to gain under 4 meV more in the first or 8 meV in the second, and that gain is counted. One that runs out of steps may have up to 50 meV left. The size correction (after Kumagai and Oba) uses a static permittivity of 21 to 30 by axis.", "An electron that might trap itself beside it wasn't sought. This Si has no valence electron left to give once the defect's charge is 0, so at +2 the further holes are on the host's atoms. Only the nearest neighbours are listed, so longer bonds may be left out.", "In such a compound of Ti, HSE06's gap may be too wide as well as too narrow, and the levels' depths err with it.", "The remaining notes are on the crystal's structure and ground state.", "The gap in r²SCAN is typically 20 to 30% too narrow, by our tests."], "caution": "Some of these results are doubtful; see the notes after them.", "values": {"host_band_gap_eV": 3.84, "stable_charges": [2, 1, 0], "transition_levels": [{"charges": "+2/+1", "above_valence_band_eV": 0.39, "below_conduction_band_eV": 3.45}, {"charges": "+1/0", "above_valence_band_eV": 0.72, "below_conduction_band_eV": 3.11}]}, "structure": {"cell": {"a": 4.804, "b": 4.866, "c": 5.04, "beta": 99.87}, "sites": [["Ti", "4e", 0.223, 0.0545, 0.2855], ["O", "4e", 0.0537, 0.742, 0.5366], ["O", "4e", 0.4365, 0.1777, 0.6477]], "relaxed_in": "r²SCAN", "starting_structure": "a calculated one from the Materials Project"}, "ground_state": {"method": "r²SCAN", "program": "our DFT code", "energy_above_hull_meV_per_atom": 41, "magnetic_order": "none"}, "notes_on_the_results": {"notes": ["VASP then ran HSE06 on four of the defect's structures and on the perfect cell, with the atoms held. Those are the states that were stable in r²SCAN or might become so, and the hybrid hasn't tested any other charge. The valence-band top is the perfect cell's highest level, moved by r²SCAN's step from its k-point to the true top, and the gap of 3.8 eV is HSE06's by our DFT code.", "As the Fermi level rises through the gap, the defect's charge goes from +2 to +1, then 0. (+2/+1) lies 0.39 eV above the valence-band top and 3.45 eV below the conduction-band bottom. (+1/0) lies 0.72 eV above the valence-band top and 3.11 eV below the conduction-band bottom. No negative state was found to be stable in the gap.", "Counting from the valence-band top, the study from r²SCAN's energies, in the same gap, has (+1/0) at 0.76 eV.", "At a charge of 0, it has 6 O at 1.75 to 1.99 Å, where Ti had 7 O at 1.86 to 2.22 Å (of which 1 O is now 2.79 Å away), and lies 0.3 Å off the site. At a charge of +1, with one unpaired electron and 58% of the atoms' spin on one O, it has 6 O at 1.75 to 1.94 Å, where Ti had 7 O at 1.86 to 2.22 Å (of which 1 O is now 2.77 Å away), and lies 0.3 Å off the site. At a charge of +2, it has 6 O at 1.71 to 1.83 Å, where Ti had 7 O at 1.86 to 2.22 Å (of which 1 O is now 2.70 Å away), and lies 0.5 Å off the site, and one O atom has moved 0.8 Å off its site, and two O have formed a bond of 1.55 Å.", "At a charge of +2, HSE06 leaves a force of 1.3 eV/Å, net of any in the perfect cell, on an atom, so that state might gain up to some tenths of an eV by relaxing.", "The remaining notes are on the crystal's structure and ground state.", "The crystal lies 41 meV per atom above another structure of this formula, a measured one (COD 7206075) in space group I4_1/amd.", "Another structure of this formula, a measured one (COD 9001681) in space group P4_2/mnm, lies 27 meV per atom below the crystal."], "on_the_method": {"known_error": "This sort of defect wasn't checked systematically, but donors' levels deeper than 0.1 eV were 0.3 eV from measured ones on average, and anion vacancies' 0.5 eV."}}, "run_times": {"this_property": ["Our DFT code, r²SCAN single point (12 atoms, 90 k-points): 7 s on 4 vCPUs (AMD EPYC).", "Our DFT code, HSE06 single point with band energies (12 atoms, 90 k-points, bands at 5 k-points): 59 s on 16 vCPUs (AMD EPYC).", "Our DFT code, r²SCAN single point with band energies (12 atoms, 160 k-points, bands at 4 k-points): 10 s on 4 vCPUs (AMD EPYC).", "Our DFT code, r²SCAN DFPT Γ-point phonons, permittivity and Born charges with their ground state (12 atoms, 126 k-points, further k-points of its own for the field's response): 22 s on 16 vCPUs (AMD EPYC).", "pydefect, finite-size charge corrections, 27 runs: 2 to 7 s each on 4 vCPUs (AMD EPYC), summing to 81 s.", "Its runs, timed or not, include those on the perfect crystal, and the semilocal search for the defect's structures."]}}